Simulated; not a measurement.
{"formula": "HfRuTe", "space_group": "F-43m", "property": "phonon spectrum", "method": {"name": "harmonic phonons by finite displacements in r²SCAN", "program": "The DFT code for the forces and phonopy 4.13 for the interpolation, with our own scripts for the force constants and sums", "known_error": "In our tests of r²SCAN on insulators without moments, the highest optical frequency at Γ, without any longitudinal shift, was typically 1.3% from the measured one (91 crystals) and the entropy at 298 K 1.2% (62), with nine in ten within about 6 and 4%, but one soft polar mode was 30% too low."}, "notes": ["The force constants are from frozen waves at 6 distinct wavevectors, on a superlattice that is at least 12 Å across.", "The LO–TO splitting is from Born charges and ε∞ found by perturbation theory with r²SCAN.", "The optical frequencies at Γ are without the shift of the longitudinal modes.", "The sums over the modes are given whether or not the crystal survives to each temperature, and leave out anharmonicity and thermal expansion.", "An instability between the calculated wavevectors could be missed, as could a weak one to a uniform strain.", "The Debye temperature is that of a Debye spectrum with the same mean frequency, and can lie far from the usual one, which rests on the sound waves.", "The dispersion's lines are in the reciprocal axes of the conventional cell, and run from Γ up to the wave that doubles the primitive cell. A point with * is interpolated, which is least sure for the lowest branches, and can make a real mode imaginary. At ζ = 0 the longitudinal modes have their shift for that direction.", "The values leave out spin–orbit coupling."], "caution": "The crystal's structure or ground state is in some doubt; see the notes after the results.", "values": {"has_imaginary_modes": false, "highest_frequency_cm-1": 255, "optical_frequencies_at_gamma_cm-1": [159, 159, 159, 205, 205, 205], "highest_longitudinal_frequency_at_gamma_cm-1": 254, "frequencies_at_zone_boundary_cm-1": {"L": [96, 96, 142, 142, 147, 174, 197, 197, 217], "X": [106, 108, 108, 146, 146, 193, 193, 194, 229]}, "dispersion_cm-1": {"(ζ, 0, 0)": {"ζ = 0": [0, 0, 0, 159, 159, 159, 205, 205, 254], "ζ = 1/4*": [33, 33, 63, 154, 161, 161, 202, 202, 255], "ζ = 1/2": [64, 64, 116, 142, 163, 163, 197, 197, 253], "ζ = 3/4*": [92, 92, 115, 156, 156, 170, 193, 193, 242], "ζ = 1": [106, 108, 108, 146, 146, 193, 193, 194, 229]}, "(ζ, ζ, 0)": {"ζ = 0": [0, 0, 0, 159, 159, 159, 205, 205, 254], "ζ = 1/4*": [47, 49, 85, 154, 156, 164, 201, 205, 249], "ζ = 1/2": [90, 93, 133, 140, 154, 171, 197, 199, 228], "ζ = 3/4*": [106, 118, 119, 131, 161, 181, 194, 198, 218], "ζ = 1": [106, 108, 108, 146, 146, 193, 193, 194, 229]}, "(ζ, ζ, ζ)": {"ζ = 0": [0, 0, 0, 159, 159, 159, 205, 205, 254], "ζ = 1/8*": [30, 30, 54, 158, 158, 160, 204, 204, 252], "ζ = 1/4*": [58, 58, 101, 155, 155, 162, 202, 202, 244], "ζ = 3/8*": [84, 84, 136, 148, 148, 166, 199, 199, 229], "ζ = 1/2": [96, 96, 142, 142, 147, 174, 197, 197, 217]}}, "density_of_states": {"bin_width_cm-1": 20, "percent_of_modes": [0, 1, 2, 3, 8, 13, 8, 19, 12, 20, 7, 5, 3]}, "mean_frequency_cm-1": 155, "mean_frequency_by_element_cm-1": {"Hf": 131, "Ru": 182, "Te": 153}, "debye_temperature_of_the_mean_frequency_K": 298, "widest_gap_cm-1": 9, "branch_groups": [{"branches": 8, "range_cm-1": [0, 205], "kinetic_energy_percent": {"Hf": 36, "Te": 36, "Ru": 28}}, {"branches": 1, "range_cm-1": [214, 255], "kinetic_energy_percent": {"Ru": 80, "Te": 12}}], "zero_point_energy_meV_per_atom": 28.9, "vibrational_free_energy_meV_per_atom": {"50 K": 28, "100 K": 25, "200 K": 6, "298 K": -25, "600 K": -161, "1000 K": -402}, "vibrational_entropy_J_per_K_mol_atoms": {"50 K": 2.9, "100 K": 11.2, "200 K": 25.0, "298 K": 34.2, "600 K": 51.2, "1000 K": 63.8}, "isochoric_heat_capacity_J_per_K_mol_atoms": {"50 K": 7.1, "100 K": 16.6, "200 K": 22.3, "298 K": 23.7, "600 K": 24.6, "1000 K": 24.8}, "isochoric_specific_heat_at_298_K_J_per_g_K": 0.175, "mean_on_site_force_constant_N_per_m": {"Hf": 197, "Ru": 210, "Te": 188}, "rms_displacement_along_one_axis_at_298_K_Å": {"Hf": 0.061, "Ru": 0.061, "Te": 0.062}, "rms_displacement_along_one_axis_at_0_K_Å": {"Hf": 0.029, "Ru": 0.032, "Te": 0.031}}, "structure": {"cell": {"a": 6.261}, "sites": [["Hf", "4a", 0, 0, 0], ["Ru", "4c", 0.25, 0.25, 0.25], ["Te", "4b", 0.5, 0.5, 0.5]], "relaxed_in": "r²SCAN", "starting_structure": "a calculated one from the Alexandria database"}, "ground_state": {"method": "r²SCAN", "program": "dft", "energy_above_hull_meV_per_atom": 65, "magnetic_order": "none"}, "notes_on_the_results": {"notes": ["The zone's boundary is listed only where a wave doubles the cell. The softest mode there has 48% of its kinetic energy on Hf, 30% on Ru and 22% on Te, and moves the atoms mostly across the wavevector.", "The remaining notes are on the crystal's structure and ground state.", "In r²SCAN, a gap as narrow as this crystal's is often half the real one, or less."]}, "run_times": {"this_property": ["r²SCAN single point, 3 runs (3 atoms, 1,024 k-points): 9 to 43 s each on 4 vCPUs (Intel Xeon), summing to 95 s.", "r²SCAN single point, 12 runs: from 10 s (6 atoms, 512 k-points) to 68 s (12 atoms, 256 k-points) on 16 vCPUs, summing to 8.7 min.", "r²SCAN DFPT permittivity and Born charges with their ground state (3 atoms, 9×9×9 k-mesh, further k-points of its own for the field's response): 40 s on 4 vCPUs (Intel Xeon).", "phonopy, phonon spectrum and thermal properties from given force constants (3 atoms): 3 s on 4 vCPUs (AMD EPYC).", "phonopy, phonon density of states from given force constants (3 atoms): 3 s on 4 vCPUs (AMD EPYC).", "phonopy, phonon dispersion from given force constants (3 atoms): 2 s on 4 vCPUs (AMD EPYC).", "Together these used 2.5 vCPU-hours."]}}